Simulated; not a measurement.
{"formula": "LuN", "space_group": "Fm-3m", "property": "formation and cohesive energy", "units": {"formation energy": "eV per atom", "cohesive energy": "eV per atom"}, "notes": ["The measured volume is a single paper's, mostly at room temperature, and other papers' can differ from it by 1 or 2%.", "These energies are for 0 K, without zero-point motion, and without spin–orbit coupling unless their method names it.", "The starting structure is a measured one from the Crystallography Open Database, with 2 atoms in the primitive cell.", "A method without structure_from relaxed the crystal itself. Its time sums all of its runs on this crystal, with any search of magnetic orders. A method with structure_from starts from that ground state, whose runs its time leaves out, and so does one with relaxed_again_from, which then relaxes the crystal by its own method. Runs on elements and free atoms, which many crystals share, are mostly left out too. Machines differ, so like runs' times can differ severalfold. K-points are counted before symmetry."], "calculated": {"the local density approximation": [{"method": "LDA", "program": "our DFT code", "notes": ["Its PAW files were made for PBE, and in tests two programs' LDA formation energies typically differed by 0.01 eV per atom, and by 0.02 in oxides."], "values": {"formation energy": -2.157}, "volume_above_measured_percent": -6.8, "vCPU_hours": 0.047, "longest_run": "Our DFT code, LDA relaxation (2 atoms, 20×20×20 k-mesh, 4 steps): 7 s on 4 vCPUs (Intel Xeon)"}], "GGAs": [{"method": "AM05", "program": "VASP 6.6.1", "notes": ["H₂ and N₂ may have been run in smaller boxes in this functional, which moves their energies by about 4 and 3 meV per atom."], "values": {"formation energy": -1.805}, "volume_above_measured_percent": -3.4}, {"method": "BLYP", "program": "our DFT code", "values": {"formation energy": -1.758}, "volume_above_measured_percent": 3.1, "vCPU_hours": 0.036, "longest_run": "Our DFT code, BLYP relaxation (2 atoms, 15×15×15 k-mesh, 4 steps): 6 s on 4 vCPUs (Intel Xeon)"}, {"method": "PBE", "program": "VASP 6.6.1", "values": {"formation energy": -1.744}, "volume_above_measured_percent": 0.4}, {"method": "PBE", "program": "our DFT code", "values": {"formation energy": -1.756}, "volume_above_measured_percent": -0.3, "vCPU_hours": 0.048, "longest_run": "Our DFT code, PBE relaxation (2 atoms, 15×15×15 k-mesh, 5 steps): 7 s on 4 vCPUs (Intel Xeon)"}, {"method": "PBEsol", "program": "our DFT code", "values": {"formation energy": -1.935}, "volume_above_measured_percent": -4.0, "vCPU_hours": 0.046, "longest_run": "Our DFT code, PBEsol relaxation (2 atoms, 20×20×20 k-mesh, 4 steps): 6 s on 4 vCPUs (Intel Xeon)"}, {"method": "PBEsol", "program": "VASP 6.6.1", "values": {"formation energy": -1.927}, "volume_above_measured_percent": -3.4}, {"method": "revPBE", "program": "our DFT code", "values": {"formation energy": -1.604}, "volume_above_measured_percent": 1.6, "vCPU_hours": 0.043, "longest_run": "Our DFT code, revPBE relaxation (2 atoms, 20×20×20 k-mesh, 4 steps): 6 s on 4 vCPUs (Intel Xeon)"}, {"method": "RPBE", "program": "our DFT code", "values": {"formation energy": -1.577}, "volume_above_measured_percent": 2.3, "vCPU_hours": 0.053, "longest_run": "Our DFT code, RPBE relaxation (2 atoms, 20×20×20 k-mesh, 4 steps): 8 s on 4 vCPUs (Intel Xeon)"}], "GGAs with dispersion forces": [{"method": "BEEF-vdW", "program": "VASP 6.6.1", "values": {"formation energy": -1.719}, "volume_above_measured_percent": 1.1}, {"method": "optB86b-vdW", "program": "VASP 6.6.1", "values": {"formation energy": -2.002}, "volume_above_measured_percent": -2.1}, {"method": "optB88-vdW", "program": "VASP 6.6.1", "values": {"formation energy": -2.027}, "volume_above_measured_percent": -0.9}, {"method": "PBE+D3", "program": "our DFT code", "values": {"formation energy": -1.909}, "volume_above_measured_percent": -2.7, "vCPU_hours": 0.05, "longest_run": "Our DFT code, PBE+D3 relaxation (2 atoms, 20×20×20 k-mesh, 4 steps): 8 s on 4 vCPUs (Intel Xeon)"}, {"method": "rev-vdW-DF2", "program": "VASP 6.6.1", "values": {"formation energy": -1.966}, "volume_above_measured_percent": -1.8}, {"method": "revPBE+D3", "program": "our DFT code", "values": {"formation energy": -1.9}, "volume_above_measured_percent": -3.0, "vCPU_hours": 0.048, "longest_run": "Our DFT code, revPBE+D3 relaxation (2 atoms, 20×20×20 k-mesh, 4 steps): 8 s on 4 vCPUs (Intel Xeon)"}, {"method": "rVV10", "program": "VASP 6.6.1", "values": {"formation energy": -1.87}, "volume_above_measured_percent": 1.6}, {"method": "vdW-DF-cx", "program": "VASP 6.6.1", "values": {"formation energy": -2.002}, "volume_above_measured_percent": -3.2}, {"method": "vdW-DF2", "program": "VASP 6.6.1", "values": {"formation energy": -1.835}, "volume_above_measured_percent": 5.7}, {"method": "vdW-DF3-opt2", "program": "VASP 6.6.1", "values": {"formation energy": -1.998}, "volume_above_measured_percent": -2.2}], "meta-GGAs": [{"method": "LAK", "program": "VASP 6.6.1", "notes": ["Its formation energy is from hcp Lu (space group P6_3/mmc, ferromagnetic in LAK, unlike the real metal) and N₂ molecules."], "values": {"formation energy": -1.903}, "volume_above_measured_percent": 1.3}, {"method": "MS2", "program": "VASP 6.6.1", "values": {"formation energy": -1.85}, "volume_above_measured_percent": -2.1}, {"method": "OFR2", "program": "VASP 6.6.1", "notes": ["In our tests this functional took one or more elements, which it isn't run on, to energies that seem too low by over 0.1 eV per atom. A compound could do the same."], "values": {"formation energy": -2.004}, "volume_above_measured_percent": -3.2}, {"method": "r²SCAN", "program": "our DFT code", "notes": ["Its formation energy is from hcp Lu (space group P6_3/mmc, ferromagnetic in r²SCAN, unlike the real metal; the moments lower it by about 25 meV per atom) and N₂ molecules."], "values": {"formation energy": -2.068, "cohesive energy": 6.63}, "volume_above_measured_percent": -1.8, "vCPU_hours": 0.02, "longest_run": "Our DFT code, r²SCAN relaxation (2 atoms, 9×9×9 k-mesh, 5 steps): 4 s on 4 vCPUs (Intel Xeon)"}, {"method": "r²SCAN", "program": "VASP 6.6.1", "notes": ["Its formation energy is from hcp Lu (space group P6_3/mmc, ferromagnetic in r²SCAN, unlike the real metal; the moments lower it by about 25 meV per atom) and N₂ molecules."], "values": {"formation energy": -2.039, "cohesive energy": 6.58}, "volume_above_measured_percent": -0.8}, {"method": "r²SCAN+D3", "program": "our DFT code", "notes": ["Its formation energy is from hcp Lu (space group P6_3/mmc, ferromagnetic in r²SCAN+D3, unlike the real metal; the moments lower it by about 25 meV per atom) and N₂ molecules."], "values": {"formation energy": -2.145}, "volume_above_measured_percent": -2.9, "vCPU_hours": 0.038, "longest_run": "Our DFT code, r²SCAN+D3 single point (2 atoms, 11×11×11 k-mesh): 5 s on 4 vCPUs (Intel Xeon)"}, {"method": "r²SCAN+D4", "program": "our DFT code", "notes": ["Its formation energy is from hcp Lu (space group P6_3/mmc, ferromagnetic in r²SCAN+D4, unlike the real metal; the moments lower it by about 25 meV per atom) and N₂ molecules."], "values": {"formation energy": -2.144}, "volume_above_measured_percent": -2.6, "vCPU_hours": 0.04, "longest_run": "Our DFT code, r²SCAN+D4 relaxation (2 atoms, 9×9×9 k-mesh, 5 steps): 5 s on 4 vCPUs (Intel Xeon)"}, {"method": "r²SCAN+rVV10", "program": "our DFT code", "notes": ["Its formation energy is from hcp Lu (space group P6_3/mmc, ferromagnetic in r²SCAN+rVV10, unlike the real metal; the moments lower it by about 25 meV per atom) and N₂ molecules."], "values": {"formation energy": -2.157, "cohesive energy": 6.85}, "volume_above_measured_percent": -2.7, "vCPU_hours": 0.038, "longest_run": "Our DFT code, r²SCAN+rVV10 relaxation (2 atoms, 9×9×9 k-mesh, 4 steps): 5 s on 4 vCPUs (Intel Xeon)"}, {"method": "SCAN", "program": "VASP 6.6.1", "notes": ["Its formation energy is from hcp Lu (space group P6_3/mmc, ferromagnetic in SCAN, unlike the real metal) and N₂ molecules."], "values": {"formation energy": -2.041}, "volume_above_measured_percent": -2.2}], "hybrid functionals": [{"method": "B3LYP", "program": "our DFT code", "values": {"formation energy": -1.913}, "volume_above_measured_percent": 2.0, "vCPU_hours": 0.11, "longest_run": "Our DFT code, B3LYP relaxation (2 atoms, 7×7×7 k-mesh, 5 steps): 8 s on 16 vCPUs (AMD EPYC)", "notes_on_the_results": {"notes": ["Its formation energy is from hcp Lu (space group P6_3/mmc, ferromagnetic in the lowest state that our search found in B3LYP, unlike the real metal) and N₂ molecules."]}}, {"method": "HSE06", "program": "our DFT code", "notes": ["Its formation energy is from hcp Lu (space group P6_3/mmc, ferromagnetic in the lowest state that our search found in HSE06, unlike the real metal; the moments lower it by about 45 meV per atom) and N₂ molecules."], "values": {"formation energy": -1.869}, "volume_above_measured_percent": -0.5, "vCPU_hours": 0.12, "longest_run": "Our DFT code, HSE06 relaxation (2 atoms, 7×7×7 k-mesh, 4 steps): 16 s on 16 vCPUs (AMD EPYC)"}, {"method": "HSE06", "program": "VASP 6.6.1", "notes": ["Its formation energy is from hcp Lu (space group P6_3/mmc, ferromagnetic in the lowest state that our search found in HSE06, unlike the real metal; the moments lower it by about 45 meV per atom) and N₂ molecules."], "values": {"formation energy": -1.851}, "volume_above_measured_percent": 0.3}, {"method": "HSE06+D3", "program": "our DFT code", "values": {"formation energy": -2.062}, "volume_above_measured_percent": -3.5, "vCPU_hours": 0.094, "longest_run": "Our DFT code, r²SCAN+rVV10 single point (2 atoms, 20×20×20 k-mesh): 6 s on 4 vCPUs (Intel Xeon)", "notes_on_the_results": {"notes": ["Its formation energy is from hcp Lu (space group P6_3/mmc, ferromagnetic in the lowest state that our search found in HSE06+D3, unlike the real metal; the moments lower it by about 45 meV per atom) and N₂ molecules."]}}, {"method": "HSEsol", "program": "our DFT code", "notes": ["Its formation energy is from hcp Lu (space group P6_3/mmc, ferromagnetic in the lowest state that our search found in HSEsol, unlike the real metal) and N₂ molecules."], "values": {"formation energy": -2.012}, "volume_above_measured_percent": -2.9, "vCPU_hours": 0.16, "longest_run": "Our DFT code, HSEsol relaxation (2 atoms, 7×7×7 k-mesh, 4 steps): 20 s on 16 vCPUs (Intel Xeon)"}, {"method": "PBE0", "program": "our DFT code", "notes": ["Its formation energy is from hcp Lu (space group P6_3/mmc, ferromagnetic in the lowest state that our search found in PBE0, unlike the real metal) and N₂ molecules."], "values": {"formation energy": -1.879}, "volume_above_measured_percent": -0.5, "vCPU_hours": 0.11, "longest_run": "Our DFT code, PBE0 relaxation (2 atoms, 7×7×7 k-mesh, 5 steps): 8 s on 16 vCPUs (AMD EPYC)"}, {"method": "r²SCAN0", "program": "our DFT code", "values": {"formation energy": -2.076}, "volume_above_measured_percent": -1.3, "vCPU_hours": 0.092, "longest_run": "Our DFT code, r²SCAN0 relaxation (2 atoms, 7×7×7 k-mesh, 5 steps): 6 s on 16 vCPUs (AMD EPYC)", "notes_on_the_results": {"notes": ["Its formation energy is from hcp Lu (space group P6_3/mmc, ferromagnetic in the lowest state that our search found in r²SCAN0, unlike the real metal) and N₂ molecules."]}}, {"method": "r²SCANh", "program": "our DFT code", "values": {"formation energy": -2.071}, "volume_above_measured_percent": -1.5, "vCPU_hours": 0.11, "longest_run": "Our DFT code, r²SCANh relaxation (2 atoms, 7×7×7 k-mesh, 5 steps): 8 s on 16 vCPUs (Intel Xeon)", "notes_on_the_results": {"notes": ["Its formation energy is from hcp Lu (space group P6_3/mmc, ferromagnetic in the lowest state that our search found in r²SCANh, unlike the real metal) and N₂ molecules."]}}]}, "without_a_value": [{"methods": ["r²SCAN in ABINIT"]}, {"methods": ["revTPSS in VASP"], "why": "Our set-up doesn't run it."}, {"methods": ["r²SCAN-L in VASP"], "why": "Our set-up doesn't run it."}]}